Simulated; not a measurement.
{"formula": "CuMnSb2Se5", "space_group": "Cmc2_1", "property": "plasma frequency and Fermi velocity", "method": {"name": "r²SCAN+rVV10", "program": "The DFT code and BoltzTraP2 26.3.1", "known_error": "In our tests on 28 metals, its plasma frequencies missed the measured ones by 13% in the median and were mostly too high, most of all in the magnets Fe and FeSn, at 1.7 and 2.6 times the measured."}, "notes": ["BoltzTraP2 interpolated the bands from 605 irreducible k-points. The sums over the Fermi surface are at 300 K, without spin–orbit coupling. The plasma frequency is Drude's, unscreened. All electrons are taken to have one mean free path λ, which isn't calculated. Correlations that make electrons heavier are left out.", "These are the figures of the magnetic order that is given, and can change much with that order.", "The remaining notes are on the crystal's structure and ground state.", "A non-collinear magnetic order, of which none was calculated, may be lower.", "Without a U, r²SCAN+rVV10 can turn an insulating sulfide or selenide with moments into a metal, as r²SCAN did GaV₄S₈ in our tests, though most such metals had no gap in HSE06 either.", "r²SCAN+rVV10 can give a metal moments that are too large, or that the real one lacks, and can choose the wrong order."], "caution": "The crystal's structure or ground state is in some doubt; see the notes after the results.", "structure": {"cell": {"a": 3.833, "b": 18.411, "c": 12.168}, "sites": [["Cu", "4a", 0, 0.0863, 0], ["Mn", "4a", 0, 0.2972, 0.4602], ["Sb", "4a", 0, 0.3539, 0.801], ["Sb", "4a", 0, 0.4145, 0.1974], ["Se", "4a", 0, 0.0127, 0.1674], ["Se", "4a", 0, 0.1485, 0.453], ["Se", "4a", 0, 0.2098, 0.8141], ["Se", "4a", 0, 0.1995, 0.0986], ["Se", "4a", 0, 0.4546, 0.4038]], "relaxed_in": "r²SCAN+rVV10", "starting_structure": "a calculated one from the Alexandria database"}, "values": {"plasma_frequency_eV": 1.32, "rms_fermi_velocity_1e5_m_per_s": 2.13, "resistivity_times_mean_free_path_1e-16_ohm_m2": 69.3, "lowest_plasma_frequency_eV": 0.65, "highest_plasma_frequency_eV": 1.66, "resistivity_times_mean_free_path_along_best_axis_1e-16_ohm_m2": 44.4, "resistivity_times_mean_free_path_along_worst_axis_1e-16_ohm_m2": 217, "spin_polarisation_of_current_percent": 96}, "ground_state": {"method": "r²SCAN+rVV10", "program": "dft", "energy_above_hull_meV_per_atom": 49, "magnetic_order": "ferromagnetic"}, "notes_on_the_results": {"notes": ["The plasma frequency is 1.66 eV along a, 1.43 along c and 0.65 along b, with a root mean square of 1.32.", "The resistivity times λ is 44.4 × 10⁻¹⁶ Ω m² along a, 62.0 along c and 217 along b, with a harmonic mean of 69.3.", "The mean plasma frequency is 1.31 eV for the majority spin and 0.19 eV for the minority spin, which add in squares. In these sums the two spins have 0.33 and 0.02 states per eV and atom, with root-mean-square velocities of 2.16 and 1.41 × 10⁵ m/s. With one relaxation time, the current's spin polarisation is 96%, in favour of the majority spin.", "The remaining notes are on the crystal's structure and ground state.", "The crystal's relaxation moved far from the starting structure."]}, "run_times": {"this_property": ["r²SCAN+rVV10 single point with band energies, 8 runs (18 atoms, 320 k-points, spin-polarised): from 96 s (bands at 48 k-points) to 5.2 min (bands at 320 k-points) on 16 vCPUs (AMD EPYC), summing to 28 min.", "BoltzTraP2, band interpolation and Boltzmann transport, 4 runs (18 atoms): from 3 s (13 bands, 48 irreducible k-points) to 4 s (14 bands, 605 irreducible k-points) on 4 vCPUs (Intel Xeon), summing to 13 s.", "Together these used 7.5 vCPU-hours."]}}